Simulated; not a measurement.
{"formula": "C8H12Cl2CuN6", "space_group": "P2_1/c", "property": "band gap", "method": {"name": "HSE06, without phonons or spin–orbit coupling", "program": "dft", "known_error": "In our tests on 44 magnetic insulators of 3d metals, HSE06 missed the measured gap, mostly an edge of absorption, by 0.7 eV on average, and was usually too wide."}, "notes": ["The least direct gap is taken within one spin.", "Excitations within a partly filled d shell can absorb light far below this gap.", "Coordinates of k are in the reciprocal axes of the conventional cell.", "The remaining notes are on the crystal's structure and ground state.", "r²SCAN binds monovalent Cu in halides too weakly against divalent Cu and the metal, by 0.3 to 0.5 eV for each Cu atom in our tests against measurement. So it makes the real CuCl, CuBr and CuI unstable, and halides with less Cu too stable.", "r²SCAN+rVV10 can choose the wrong magnetic order, or give one to a crystal that really has none."], "caution": "The crystal's structure or ground state is in some doubt; see the notes after the results.", "values": {"band_gap_eV": 3.58, "gap_type": "between opposite spins", "valence_top_at": "Γ", "conduction_bottom_at": "zone-boundary point k = (0.5, 0, 0)", "least_direct_gap_eV": 4.08, "least_direct_gap_at": "zone-boundary point k = (0.5, 0, 0)", "sizes_of_the_largest_moments_within_atomic_spheres_μB": {"Cu": 0.7}}, "structure": {"cell": {"a": 7.528, "b": 9.322, "c": 8.795, "beta": 97.04}, "sites": [["Cu", "2a", 0, 0, 0], ["C", "4e", 0.0138, 0.2246, 0.3194], ["C", "4e", 0.2736, 0.1995, 0.901], ["C", "4e", 0.4498, 0.0999, 0.3043], ["C", "4e", 0.4849, 0.524, 0.9166], ["N", "4e", 0.1012, 0.1668, 0.9], ["N", "4e", 0.122, 0.128, 0.2716], ["N", "4e", 0.2872, 0.1784, 0.3251], ["H", "4e", 0.1294, 0.719, 0.2061], ["H", "4e", 0.3873, 0.138, 0.9512], ["H", "4e", 0.3744, 0.6009, 0.8988], ["H", "4e", 0.3956, 0.079, 0.6137], ["H", "4e", 0.4343, 0.0598, 0.1873], ["H", "4e", 0.4416, 0.6781, 0.1809], ["Cl", "4e", 0.2652, 0.6237, 0.4925]], "relaxed_in": "r²SCAN+rVV10", "starting_structure": "a measured one from the Crystallography Open Database"}, "ground_state": {"method": "r²SCAN+rVV10", "program": "dft", "energy_above_hull_meV_per_atom": 230, "band_gap_eV": 1.6, "magnetic_order": "ferromagnetic", "kind_of_order_is_decided_in_this_method": false}, "notes_on_the_results": {"notes": ["The valence top is in the majority spin, and the conduction bottom in the other.", "The remaining notes are on the crystal's structure and ground state.", "The magnetic order is undecided, since the lowest states are too close to rank with confidence.", "The gap depends on the order: in r²SCAN+rVV10 and on the same k-points, another state, with opposed spins and no net moment, has a gap that is 0.07 eV wider."]}, "run_times": {"this_property": ["HSE06 single point with band energies (58 atoms, 16 k-points, bands at 4 k-points, spin-polarised): 77 s on 32 vCPUs (AMD EPYC)."]}}